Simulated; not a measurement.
{"formula": "SbNSe", "space_group": "P2_1/c", "property": "Mössbauer parameters", "of": {"nucleus": "121Sb"}, "method": {"name": "r²SCAN+rVV10", "program": "dft", "known_error": "In our tests its isomer shifts missed 16 measured ones by 0.5 mm/s on average, and its quadrupole couplings missed 83 measured ones of various elements, three of them Sb's, by 10% in the median."}, "notes": ["The parameters are for atoms at rest. Velocities are for the γ ray of 37.13 keV. The coupling is eQVzz, for the ground level's tabulated quadrupole moment Q of −543 mb (Stone, IAEA, INDC(NDS)-0833, 2021).", "The isomer shift is against InSb, from the density at the nucleus by a straight line that is fitted to the measured shifts of 16 sites. In our tests that line put InSb itself at +0.47 mm/s, and not at zero. How well it ranks similar crystals hasn't been tested.", "Spin–orbit coupling is left out, which can move the gradients at and beside Sb. In our tests it moved some heavy elements' by next to nothing, and Bi's in Bi₂Se₃ by over half.", "The remaining notes are on the crystal's structure and ground state.", "The gap in r²SCAN+rVV10 is typically 20 to 30% too narrow, by our tests.", "With spin–orbit coupling a gap in r²SCAN+rVV10 is usually too narrow, so it needn't be nearer the real one than the gap without."], "values": {"sites": {"Sb": {"isomer_shift_mm_per_s": -3.74, "quadrupole_coupling_mm_per_s": 11.94, "Vzz_1e21_V_per_m2": -27.2, "asymmetry": 0.63, "Vzz_axis": "at 67° to its shortest bond (to Se)"}}}, "structure": {"cell": {"a": 8.818, "b": 5.057, "c": 8.945, "beta": 93.72}, "sites": [["Sb", "4e", 0.0904, 0.1725, 0.1017], ["N", "4e", 0.4762, -0.0183, 0.054], ["Se", "4e", 0.1656, 0.6867, 0.8058]], "relaxed_in": "r²SCAN+rVV10", "starting_structure": "a calculated one from the Alexandria database"}, "ground_state": {"method": "r²SCAN+rVV10", "program": "dft", "energy_above_hull_meV_per_atom": 95, "magnetic_order": "none"}, "notes_on_the_results": {"notes": ["By Löwdin's projections, Sb's valence shell holds 1.83 s and 2.76 p electrons, of which the p orbital along the axis of Vzz holds 1.12 electrons, and the two across it 0.82 each on average. These counts move charge from anions to cations, so they compare only between sites with like neighbours, and to about 0.03 electron. In our tests such counts followed large changes of a gradient, but not always those of about 10%. In a few test crystals an s electron was worth about −19 mm/s of shift, and a p electron +1."]}, "run_times": {"this_property": ["r²SCAN+rVV10 single point with electric field gradients (12 atoms, 90 k-points): 14 s on 16 vCPUs (AMD EPYC).", "r²SCAN+rVV10 single point (12 atoms, 90 k-points): 16 s on 16 vCPUs (AMD EPYC).", "Together these used 8.0 vCPU-minutes."]}}